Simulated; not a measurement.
{"formula": "Fr2AgAmBr6", "space_group": "Fm-3m", "property": "magnetic ground state among collinear orders", "method": {"name": "r²SCAN+rVV10", "program": "dft", "known_error": "On compounds of Ce, Yb and the actinides in our tests, it told rightly whether a magnet has a net moment or is an antiferromagnet in 29 of 41, and gave moments to 30 of 43 that have no magnetic order."}, "notes": ["The moments are spins alone, and a site's is that within a sphere whose radius is about 0.4 of its atom's shortest bond.", "The values with spin–orbit coupling rest on a further run, with no atom moved and the spins started along c. All the others leave it out.", "Nearly all the compounds of Am and Fr from which the hull is built are copies of like elements' compounds, so a missing competing phase is likelier than usual.", "A partly filled 5f shell has several states in r²SCAN, and a calculation can end in one that is up to 0.1 eV per atom above the lowest, with another gap and another ranking of the magnetic orders. In our tests against measurement, r²SCAN bound trivalent americium too weakly, by about 0.8 eV for each Am atom, and tetravalent by 0.4. So it can make americium divalent where it really isn't.", "The moments on americium are the spins alone, without the orbital moment. In trivalent americium, the usual kind, the orbital moment cancels the spin, so americium may really have no moment.", "r²SCAN puts the filled 5f levels of americium too high and the empty ones too low, so the real gap may be much wider than r²SCAN's, as it was by 1.5 to 2 eV in our tests of three dioxides."], "caution": "Some of these results are doubtful; see the notes after them.", "values": {"magnetic_order": "antiferromagnetic", "kind_of_order_is_decided_in_this_method": true, "net_moment_μB_per_formula_unit": 0.0, "site_moments_μB": {"Am": [5.87, -5.87]}, "with_spin_orbit": {"sizes_of_spin_moments_μB": {"Am": 5.66}}, "without_it_on_the_same_k_points": {"sizes_of_spin_moments_μB": {"Am": 5.87}}, "list_of_orders_from_another_structure_or_filling": [{"order": "the ground state's order (spins opposed in 1/3 of the Am–Am pairs at 7.95 Å)", "energy_meV_per_magnetic_atom": -2.2}, {"order": "parallel spins", "energy_meV_per_magnetic_atom": 0}, {"order": "spins opposed in all of the Am–Am pairs at 7.95 Å", "energy_meV_per_magnetic_atom": 110}]}, "structure": {"cell": {"a": 11.298}, "sites": [["Fr", "8c", 0.25, 0.25, 0.25], ["Ag", "4a", 0, 0, 0], ["Am", "4b", 0.5, 0.5, 0.5], ["Br", "24e", 0.2485, 0, 0]], "relaxed_in": "r²SCAN+rVV10", "starting_structure": "a guess, made by putting other elements into another crystal's structure, with its cell estimated from like compounds, by learned potentials and a fit to DFT's volumes"}, "ground_state": {"method": "r²SCAN+rVV10", "program": "dft", "energy_above_hull_meV_per_atom": 0}, "notes_on_the_results": {"notes": ["By their coarse meshes of k-points, the list's energies can be several meV off.", "The runs in the list of orders had another structure, spin state or filling of the orbitals than the ground state, so their energies don't measure the coupling of its spins.", "Spins are opposed in half of the Am–Am pairs at 7.99 Å and in all at 11.30 Å. The spins form alternating (111) layers, 6.5 Å apart. With its spins parallel, the net moment is 6.00 μB per formula unit, which counts the spin outside the spheres too.", "This is the lowest state found from 11 collinear starts. The list's distances and energies, per Am, are from rougher runs with fewer k-points, on one structure close to the final one. With the two compared states relaxed and with the full k-points, this state lies 2.1 meV per Am below parallel spins.", "Parallel spins gain 90 meV per Am on leaving the crystal's symmetry, under which the electrons share a degenerate level's orbitals equally. That comes from filling some of those orbitals rather than others, together with the distortion, and mostly from the filling if the atoms hardly move. The comparison of the orders allows for it.", "Spin–orbit coupling, which the search of orders leaves out, splits an f shell's levels by itself, so the real crystal may gain nothing by distorting.", "A distortion to a lower symmetry strains the crystal by up to 1.0% and shifts atoms by up to 0.02 Å, which is averaged out in the structure that is given."]}}